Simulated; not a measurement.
{"material": "β-Al₀.₂₅Ga₁.₇₅O₃/β-In₀.₂₅Ga₁.₇₅O₃ on β-Ga₂O₃(010)", "family": "junctions of β-Ga₂O₃'s alloys", "design": {"substrate": "beta-Ga2O3", "face": "010", "first": "beta-Al0.25Ga1.75O3", "second": "beta-In0.25Ga1.75O3"}, "junction": "β-Al₀.₂₅Ga₁.₇₅O₃/β-In₀.₂₅Ga₁.₇₅O₃ on β-Ga₂O₃(010)", "structure": "β-gallia", "substrate": "β-Ga₂O₃", "face": "(010)", "method": {"program": "dft", "version": "0.2.0 for most permittivities and relaxations of superlattices", "settings": "PAW at 520 eV. Each layer is relaxed in r²SCAN as a strained bulk crystal. Its band edges are those of a dielectric-dependent hybrid, which is PBE0 with its share of exact exchange set once to the inverse of the layer's electronic permittivity in r²SCAN. r²SCAN adds the shifts from a finer k-mesh and from spin–orbit coupling. The potentials at the atoms of an r²SCAN superlattice line up the two layers, whose middles are held while the interfaces relax, and the barriers are the mean of its two interfaces'."}, "check_against_measurements": {"summary": "The barrier for electrons was compared with 10 measured junctions of β-(Al,Ga)₂O₃ on β-Ga₂O₃ (Bhuiyan et al., 2020, 2021 and 2023; Wakabayashi et al., 2018), each a valence offset from photoemission plus measured gaps, with up to 52% Al, which was rounded to eighths. Its mean error was 0.07 eV in a value and 0.12 eV in a change between two junctions, but nine of the ten come from one laboratory and are uncertain by 0.15 to 0.2 eV, and four are on (100), which isn't offered here since its calculated value depends by up to 0.2 eV on where the alloy's cell is cut. The barrier for holes, on which the type of alignment rests, failed its check, and the face's effect, alloys with In or more Al, other substrates and the gaps are unchecked.", "properties": {"barrier for electrons": {"bar": "met", "least_change_taken_as_resolved": "0.2 eV"}}, "failed": {"barrier for holes": "an error in a change of 0.133 eV, against a bar of 0.06 and 0.125 for predicting no change"}}, "warnings": "An alloy is one small ordered cell, the interfaces are undoped, and the atoms don't vibrate. Whether a layer could be grown, or would relax its strain, separate or take another structure, is untested.", "definitions": "The barrier for electrons is the second layer's conduction edge less the first's, and that for holes is the first's valence edge less the second's. Of the four methods, the last is the result, and the only one that the check against measurements speaks of. The substrate only sets the lattice in the plane. Strain is positive under tension, against a lattice that in an alloy is interpolated linearly between calculated ones.", "barriers_from_the_first_layer_into_the_second_eV": {"r²SCAN": {"electrons": -0.42, "holes": 0.133}, "HSE06": {"electrons": -0.42, "holes": 0.127}, "dielectric-dependent hybrid": {"electrons": -0.458, "holes": 0.064}, "that hybrid with spin–orbit coupling": {"electrons": -0.458, "holes": 0.065}}, "calculated_alignment": "between straddling and staggered, as one barrier is under 0.1 eV", "layers": [{"material": "β-Al₀.₂₅Ga₁.₇₅O₃", "is_an_ordered_model_of_an_alloy": true, "strains_along_the_cell_vectors_in_the_plane_percent": [0.41, 0.46], "principal_strains_in_the_plane_percent": [0.41, 0.48], "strain_along_the_growth_percent": -0.43, "mean_bonds_A": {"Al–O": 1.945, "Ga–O": 1.997, "Ga–O in tetrahedra": 1.846}, "electronic_permittivity_r2scan": 3.67, "share_of_exact_exchange": 0.272, "orbitals_of_the_edges_r2scan": {"valence": {"O 2p": 0.985, "Ga 4p": 0.006, "Ga 3d": 0.006}, "conduction": {"O 2s": 0.312, "O 2p": 0.026, "Al 3s": 0.039, "Ga 4s": 0.607, "Ga 4p": 0.015}}, "gap_eV": {"r²SCAN": 3.154, "HSE06": 4.292, "dielectric-dependent hybrid": 5.239, "that hybrid with spin–orbit coupling": 5.24}, "structure_before_relaxing_A": {"symbols": ["O", "O", "O", "O", "O", "O", "O", "O", "O", "O", "O", "O", "Al", "Ga", "Ga", "Ga", "Ga", "Ga", "Ga", "Ga"], "cell": [[5.809, 0.0, 0.0], [-2.925066, 11.899769, 0.0], [0.0, 0.0, 3.014985]], "positions": [[0.156354, 1.963462, 0.0], [2.764431, 2.05866, 0.0], [0.04208, 5.902285, 0.0], [2.841854, 5.997484, 0.0], [0.119503, 9.841109, 0.0], [2.72758, 9.936307, 0.0], [4.304387, 0.047599, 1.507493], [1.582036, 3.891225, 1.507493], [4.190113, 3.986423, 1.507493], [-1.306179, 7.913346, 1.507493], [1.301898, 8.008545, 1.507493], [-1.420453, 11.85217, 1.507493], [2.990452, 4.045922, 0.0], [-0.106518, 7.853848, 0.0], [1.356015, 1.903963, 1.507493], [1.527919, 9.995806, 1.507493], [4.354899, 1.070979, 0.0], [-1.470965, 10.82879, 0.0], [-0.008432, 4.878905, 1.507493], [2.892366, 7.020864, 1.507493]]}, "structure_after_relaxing_A": {"symbols": ["O", "O", "O", "O", "O", "O", "O", "O", "O", "O", "O", "O", "Al", "Ga", "Ga", "Ga", "Ga", "Ga", "Ga", "Ga"], "cell": [[5.809, 0.0, 0.0], [-2.925066, 11.899769, 0.0], [0.0, 0.0, 3.009877]], "positions": [[0.160487, 1.993425, 0.0], [2.79136, 2.129432, 0.0], [0.03143, 5.880489, 0.0], [2.842587, 5.92308, 0.0], [0.115785, 9.829417, 0.0], [2.735962, 9.956781, 0.0], [4.311138, 0.058715, 1.504938], [1.615019, 3.909708, 1.504938], [4.132336, 4.01775, 1.504938], [-1.324289, 7.877501, 1.504938], [1.308981, 7.993755, 1.504938], [-1.411767, 11.883042, 1.504938], [2.973799, 4.062206, 0.0], [-0.103024, 7.811971, 0.0], [1.385064, 1.917858, 1.504938], [1.520453, 10.008525, 1.504938], [4.359147, 1.108296, 0.0], [-1.46156, 10.830242, 0.0], [-0.025392, 4.829126, 1.504938], [2.881826, 6.976373, 1.504938]]}}, {"material": "β-In₀.₂₅Ga₁.₇₅O₃", "is_an_ordered_model_of_an_alloy": true, "strains_along_the_cell_vectors_in_the_plane_percent": [-0.89, -1.46], "principal_strains_in_the_plane_percent": [-1.8, -0.75], "strain_along_the_growth_percent": 0.91, "mean_bonds_A": {"In–O": 2.131, "Ga–O": 2.003, "Ga–O in tetrahedra": 1.841}, "electronic_permittivity_r2scan": 3.8, "share_of_exact_exchange": 0.263, "orbitals_of_the_edges_r2scan": {"valence": {"O 2p": 0.984, "Ga 3d": 0.012}, "conduction": {"O 2s": 0.313, "O 2p": 0.016, "In 5s": 0.104, "Ga 4s": 0.558, "Ga 4p": 0.008}}, "gap_eV": {"r²SCAN": 2.866, "HSE06": 3.999, "dielectric-dependent hybrid": 4.845, "that hybrid with spin–orbit coupling": 4.846}, "structure_before_relaxing_A": {"symbols": ["O", "O", "O", "O", "O", "O", "O", "O", "O", "O", "O", "O", "In", "Ga", "Ga", "Ga", "Ga", "Ga", "Ga", "Ga"], "cell": [[5.809, 0.0, 0.0], [-2.925066, 11.899769, 0.0], [0.0, 0.0, 3.109887]], "positions": [[0.156354, 1.963462, 0.0], [2.764431, 2.05866, 0.0], [0.04208, 5.902285, 0.0], [2.841854, 5.997484, 0.0], [0.119503, 9.841109, 0.0], [2.72758, 9.936307, 0.0], [4.304387, 0.047599, 1.554943], [1.582036, 3.891225, 1.554943], [4.190113, 3.986423, 1.554943], [-1.306179, 7.913346, 1.554943], [1.301898, 8.008545, 1.554943], [-1.420453, 11.85217, 1.554943], [2.990452, 4.045922, 0.0], [-0.106518, 7.853848, 0.0], [1.356015, 1.903963, 1.554943], [1.527919, 9.995806, 1.554943], [4.354899, 1.070979, 0.0], [-1.470965, 10.82879, 0.0], [-0.008432, 4.878905, 1.554943], [2.892366, 7.020864, 1.554943]]}, "structure_after_relaxing_A": {"symbols": ["O", "O", "O", "O", "O", "O", "O", "O", "O", "O", "O", "O", "In", "Ga", "Ga", "Ga", "Ga", "Ga", "Ga", "Ga"], "cell": [[5.809, 0.0, 0.0], [-2.925066, 11.899769, 0.0], [0.0, 0.0, 3.114015]], "positions": [[0.124388, 1.845906, 0.0], [2.699925, 1.914198, 0.0], [0.081473, 5.960516, -0.0], [2.884806, 6.1848, -0.0], [0.124481, 9.860143, -0.0], [2.716073, 9.915965, 0.0], [4.298058, 0.012219, 1.557008], [1.491757, 3.828511, 1.557008], [4.354042, 3.953221, 1.557008], [-1.255547, 7.968567, 1.557008], [1.29488, 8.059449, 1.557008], [-1.4658, 11.780909, 1.557008], [2.986466, 4.070566, -0.0], [-0.081876, 7.893461, -0.0], [1.287049, 1.800405, 1.557008], [1.520232, 10.016515, 1.557008], [4.311477, 0.996902, 0.0], [-1.484358, 10.798468, 0.0], [0.034155, 4.96661, 1.557008], [2.917659, 7.170362, 1.557008]]}}], "superlattice": {"thicknesses_A": {"β-Al₀.₂₅Ga₁.₇₅O₃": 10.5, "β-In₀.₂₅Ga₁.₇₅O₃": 10.9}, "atoms_held": [2, 5, 9, 12, 16, 19, 22, 25, 29, 32, 36, 39, 44, 47, 50, 53, 58, 61, 64, 67, 71, 74, 78, 81, 85, 88, 93, 96, 100, 103, 107, 110, 113, 116, 121, 124, 127, 130, 135, 138], "structure_before_relaxing_A": {"symbols": ["O", "O", "O", "O", "O", "O", "O", "O", "O", "O", "O", "O", "O", "O", "O", "O", "O", "O", "O", "O", "O", "O", "O", "O", "O", "O", "O", "O", "O", "O", "O", "O", "O", "O", "O", "O", "O", "O", "O", "O", "O", "O", "Al", "Al", "Al", "Al", "Ga", "Ga", "Ga", "Ga", "Ga", "Ga", "Ga", "Ga", "Ga", "Ga", "Ga", "Ga", "Ga", "Ga", "Ga", "Ga", "Ga", "Ga", "Ga", "Ga", "Ga", "Ga", "Ga", "Ga", "O", "O", "O", "O", "O", "O", "O", "O", "O", "O", "O", "O", "O", "O", "O", "O", "O", "O", "O", "O", "O", "O", "O", "O", "O", "O", "O", "O", "O", "O", "O", "O", "O", "O", "O", "O", "O", "O", "O", "O", "O", "O", "In", "In", "In", "Ga", "Ga", "Ga", "Ga", "Ga", "Ga", "Ga", "Ga", "Ga", "Ga", "Ga", "Ga", "Ga", "Ga", "Ga", "Ga", "Ga", "Ga", "Ga", "Ga", "Ga", "Ga", "Ga", "Ga", "Ga"], "cell": [[5.809, 0.0, 0.0], [-2.925066, 11.899769, 0.0], [0.0, 0.0, 21.433622]], "positions": [[0.160487, 1.993425, 0.0], [0.160487, 1.993425, 3.009877], [0.160487, 1.993425, 6.019754], [0.160487, 1.993425, 9.029631], [2.79136, 2.129432, 3.009877], [2.79136, 2.129432, 6.019754], [2.79136, 2.129432, 9.029631], [0.03143, 5.880489, 0.0], [0.03143, 5.880489, 3.009877], [0.03143, 5.880489, 6.019754], [0.03143, 5.880489, 9.029631], [2.842587, 5.92308, 3.009877], [2.842587, 5.92308, 6.019754], [2.842587, 5.92308, 9.029631], [0.115785, 9.829417, 0.0], [0.115785, 9.829417, 3.009877], [0.115785, 9.829417, 6.019754], [0.115785, 9.829417, 9.029631], [2.735962, 9.956781, 3.009877], [2.735962, 9.956781, 6.019754], [2.735962, 9.956781, 9.029631], [4.311138, 0.058715, 1.504938], [4.311138, 0.058715, 4.514815], [4.311138, 0.058715, 7.524692], [1.615019, 3.909708, 1.504938], [1.615019, 3.909708, 4.514815], [1.615019, 3.909708, 7.524692], [1.615019, 3.909708, 10.534569], [4.132336, 4.01775, 1.504938], [4.132336, 4.01775, 4.514815], [4.132336, 4.01775, 7.524692], [-1.324289, 7.877501, 1.504938], [-1.324289, 7.877501, 4.514815], [-1.324289, 7.877501, 7.524692], [-1.324289, 7.877501, 10.534569], [1.308981, 7.993755, 1.504938], [1.308981, 7.993755, 4.514815], [1.308981, 7.993755, 7.524692], [-1.411767, 11.883042, 1.504938], [-1.411767, 11.883042, 4.514815], [-1.411767, 11.883042, 7.524692], [-1.411767, 11.883042, 10.534569], [2.973799, 4.062206, 0.0], [2.973799, 4.062206, 3.009877], [2.973799, 4.062206, 6.019754], [2.973799, 4.062206, 9.029631], [-0.103024, 7.811971, 3.009877], [-0.103024, 7.811971, 6.019754], [-0.103024, 7.811971, 9.029631], [1.385064, 1.917858, 1.504938], [1.385064, 1.917858, 4.514815], [1.385064, 1.917858, 7.524692], [1.520453, 10.008525, 1.504938], [1.520453, 10.008525, 4.514815], [1.520453, 10.008525, 7.524692], [1.520453, 10.008525, 10.534569], [4.359147, 1.108296, 0.0], [4.359147, 1.108296, 3.009877], [4.359147, 1.108296, 6.019754], [4.359147, 1.108296, 9.029631], [-1.46156, 10.830242, 3.009877], [-1.46156, 10.830242, 6.019754], [-1.46156, 10.830242, 9.029631], [-0.025392, 4.829126, 1.504938], [-0.025392, 4.829126, 4.514815], [-0.025392, 4.829126, 7.524692], [2.881826, 6.976373, 1.504938], [2.881826, 6.976373, 4.514815], [2.881826, 6.976373, 7.524692], [2.881826, 6.976373, 10.534569], [0.124388, 1.845906, 12.091577], [0.124388, 1.845906, 15.205592], [0.124388, 1.845906, 18.319607], [2.699925, 1.914198, 12.091577], [2.699925, 1.914198, 15.205592], [2.699925, 1.914198, 18.319607], [2.699925, 1.914198, -0.0], [0.081473, 5.960516, 12.091577], [0.081473, 5.960516, 15.205592], [0.081473, 5.960516, 18.319607], [2.884806, 6.1848, 12.091577], [2.884806, 6.1848, 15.205592], [2.884806, 6.1848, 18.319607], [2.884806, 6.1848, -0.0], [0.124481, 9.860143, 12.091577], [0.124481, 9.860143, 15.205592], [0.124481, 9.860143, 18.319607], [2.716073, 9.915965, 12.091577], [2.716073, 9.915965, 15.205592], [2.716073, 9.915965, 18.319607], [2.716073, 9.915965, -0.0], [4.298058, 0.012219, 10.53457], [4.298058, 0.012219, 13.648585], [4.298058, 0.012219, 16.7626], [4.298058, 0.012219, 19.876615], [1.491757, 3.828511, 13.648585], [1.491757, 3.828511, 16.7626], [1.491757, 3.828511, 19.876615], [4.354042, 3.953221, 10.53457], [4.354042, 3.953221, 13.648585], [4.354042, 3.953221, 16.7626], [4.354042, 3.953221, 19.876615], [-1.255547, 7.968567, 13.648585], [-1.255547, 7.968567, 16.7626], [-1.255547, 7.968567, 19.876615], [1.29488, 8.059449, 10.53457], [1.29488, 8.059449, 13.648585], [1.29488, 8.059449, 16.7626], [1.29488, 8.059449, 19.876615], [-1.4658, 11.780909, 13.648585], [-1.4658, 11.780909, 16.7626], [-1.4658, 11.780909, 19.876615], [2.986466, 4.070566, 12.091577], [2.986466, 4.070566, 15.205592], [2.986466, 4.070566, 18.319607], [-0.081876, 7.893461, 12.091577], [-0.081876, 7.893461, 15.205592], [-0.081876, 7.893461, 18.319607], [-0.081876, 7.893461, -0.0], [1.287049, 1.800405, 10.53457], [1.287049, 1.800405, 13.648585], [1.287049, 1.800405, 16.7626], [1.287049, 1.800405, 19.876615], [1.520232, 10.016515, 13.648585], [1.520232, 10.016515, 16.7626], [1.520232, 10.016515, 19.876615], [4.311477, 0.996902, 12.091577], [4.311477, 0.996902, 15.205592], [4.311477, 0.996902, 18.319607], [-1.484358, 10.798468, 12.091577], [-1.484358, 10.798468, 15.205592], [-1.484358, 10.798468, 18.319607], [-1.484358, 10.798468, -0.0], [0.034155, 4.96661, 10.53457], [0.034155, 4.96661, 13.648585], [0.034155, 4.96661, 16.7626], [0.034155, 4.96661, 19.876615], [2.917659, 7.170362, 13.648585], [2.917659, 7.170362, 16.7626], [2.917659, 7.170362, 19.876615]]}, "structure_after_relaxing_A": {"symbols": ["O", "O", "O", "O", "O", "O", "O", "O", "O", "O", "O", "O", "O", "O", "O", "O", "O", "O", "O", "O", "O", "O", "O", "O", "O", "O", "O", "O", "O", "O", "O", "O", "O", "O", "O", "O", "O", "O", "O", "O", "O", "O", "Al", "Al", "Al", "Al", "Ga", "Ga", "Ga", "Ga", "Ga", "Ga", "Ga", "Ga", "Ga", "Ga", "Ga", "Ga", "Ga", "Ga", "Ga", "Ga", "Ga", "Ga", "Ga", "Ga", "Ga", "Ga", "Ga", "Ga", "O", "O", "O", "O", "O", "O", "O", "O", "O", "O", "O", "O", "O", "O", "O", "O", "O", "O", "O", "O", "O", "O", "O", "O", "O", "O", "O", "O", "O", "O", "O", "O", "O", "O", "O", "O", "O", "O", "O", "O", "O", "O", "In", "In", "In", "Ga", "Ga", "Ga", "Ga", "Ga", "Ga", "Ga", "Ga", "Ga", "Ga", "Ga", "Ga", "Ga", "Ga", "Ga", "Ga", "Ga", "Ga", "Ga", "Ga", "Ga", "Ga", "Ga", "Ga", "Ga"], "cell": [[5.809, 0.0, 0.0], [-2.925066, 11.899769, 0.0], [0.0, 0.0, 21.433622]], "positions": [[0.163206, 1.915895, -0.032058], [0.165591, 1.978359, 2.994782], [0.160487, 1.993425, 6.019754], [0.163003, 1.923253, 9.035825], [2.791815, 2.127411, 2.998182], [2.79136, 2.129432, 6.019754], [2.782994, 2.104539, 9.027019], [0.054458, 5.929409, -0.005129], [0.031571, 5.883961, 3.006702], [0.03143, 5.880489, 6.019754], [0.057604, 5.932058, 9.01092], [2.836734, 5.929347, 2.998444], [2.842587, 5.92308, 6.019754], [2.848966, 5.946826, 9.063171], [0.113479, 9.835113, -0.026947], [0.113847, 9.827184, 3.003568], [0.115785, 9.829417, 6.019754], [0.116627, 9.838035, 9.031592], [2.731382, 9.963551, 2.999996], [2.735962, 9.956781, 6.019754], [2.727988, 9.93875, 9.049216], [4.30522, 0.050689, 1.483706], [4.311138, 0.058715, 4.514815], [4.309374, 0.053297, 7.524766], [1.607293, 3.908985, 1.491179], [1.615019, 3.909708, 4.514815], [1.613204, 3.909931, 7.520789], [1.563231, 3.869361, 10.420109], [4.128398, 4.037787, 1.519737], [4.132336, 4.01775, 4.514815], [4.134169, 4.029371, 7.497061], [-1.328506, 7.881226, 1.487802], [-1.324289, 7.877501, 4.514815], [-1.328917, 7.885871, 7.525007], [-1.294176, 7.919045, 10.557297], [1.310323, 8.003051, 1.489149], [1.308981, 7.993755, 4.514815], [1.311751, 8.001413, 7.522734], [-1.412651, 11.861608, 1.479499], [-1.411767, 11.883042, 4.514815], [-1.413657, 11.865081, 7.53407], [-1.437906, 11.829296, 10.573859], [2.967271, 4.055543, 0.036384], [2.972924, 4.06297, 3.017204], [2.973799, 4.062206, 6.019754], [2.967768, 4.054448, 8.970431], [-0.106716, 7.817645, 3.00192], [-0.103024, 7.811971, 6.019754], [-0.100084, 7.848585, 9.027738], [1.381452, 1.897185, 1.478954], [1.385064, 1.917858, 4.514815], [1.382075, 1.896156, 7.533386], [1.523505, 10.008468, 1.483894], [1.520453, 10.008525, 4.514815], [1.522542, 10.011249, 7.52796], [1.519087, 10.009524, 10.570548], [4.340127, 1.081467, -0.041395], [4.358563, 1.097652, 2.995709], [4.359147, 1.108296, 6.019754], [4.342697, 1.085349, 9.04583], [-1.461994, 10.831281, 3.001306], [-1.46156, 10.830242, 6.019754], [-1.472367, 10.815666, 9.045003], [-0.02785, 4.84954, 1.489306], [-0.025392, 4.829126, 4.514815], [-0.024752, 4.842174, 7.529071], [2.878197, 6.974374, 1.481017], [2.881826, 6.976373, 4.514815], [2.880421, 6.977276, 7.531096], [2.895583, 7.06646, 10.53956], [0.128399, 1.909217, 12.095518], [0.124388, 1.845906, 15.205592], [0.125064, 1.89699, 18.327643], [2.716534, 1.932465, 12.100032], [2.699925, 1.914198, 15.205592], [2.712981, 1.92938, 18.317315], [2.782885, 2.107244, -0.022612], [0.043463, 5.901369, 12.07195], [0.081473, 5.960516, 15.205592], [0.041926, 5.905304, 18.353066], [2.860171, 6.158472, 12.130971], [2.884806, 6.1848, 15.205592], [2.86009, 6.157588, 18.291124], [2.844693, 5.94806, -0.057457], [0.120404, 9.845024, 12.090562], [0.124481, 9.860143, 15.205592], [0.118138, 9.842841, 18.335966], [2.72047, 9.932552, 12.110664], [2.716073, 9.915965, 15.205592], [2.713828, 9.938146, 18.315579], [2.725146, 9.943034, -0.044249], [4.305069, 0.032048, 10.557285], [4.301494, 0.013191, 13.650624], [4.298058, 0.012219, 16.7626], [4.298912, 0.031204, 19.874916], [1.507917, 3.830654, 13.633286], [1.491757, 3.828511, 16.7626], [1.55856, 3.867345, 20.001735], [4.239406, 3.989332, 10.340645], [4.349571, 3.941188, 13.632117], [4.354042, 3.953221, 16.7626], [4.229292, 3.997651, 20.082155], [-1.253334, 7.960521, 13.648068], [-1.255547, 7.968567, 16.7626], [-1.295345, 7.913043, 19.873331], [1.299491, 8.024795, 10.557396], [1.289661, 8.053173, 13.647074], [1.29488, 8.059449, 16.7626], [1.299172, 8.023435, 19.873386], [-1.462475, 11.79652, 13.656517], [-1.4658, 11.780909, 16.7626], [-1.439107, 11.828126, 19.858809], [3.013412, 4.072604, 12.038261], [2.986466, 4.070566, 15.205592], [3.009866, 4.067332, 18.37006], [-0.090784, 7.854247, 12.087991], [-0.081876, 7.893461, 15.205592], [-0.09413, 7.858236, 18.335351], [-0.104237, 7.84722, -0.022197], [1.339533, 1.856223, 10.56383], [1.296487, 1.821639, 13.657172], [1.287049, 1.800405, 16.7626], [1.333845, 1.85744, 19.867786], [1.517161, 10.011081, 13.650731], [1.520232, 10.016515, 16.7626], [1.518086, 10.006572, 19.863272], [4.334625, 1.012558, 12.107985], [4.311477, 0.996902, 15.205592], [4.329111, 1.001834, 18.316335], [-1.475344, 10.80742, 12.107201], [-1.484358, 10.798468, 15.205592], [-1.477915, 10.804463, 18.323272], [-1.473378, 10.819502, -0.038238], [0.007779, 4.890535, 10.513233], [0.037517, 4.949171, 13.652783], [0.034155, 4.96661, 16.7626], [0.003347, 4.89368, 19.918635], [2.916124, 7.169884, 13.657946], [2.917659, 7.170362, 16.7626], [2.893472, 7.058681, 19.891102]]}}, "run_times": ["r²SCAN relaxation of a strained layer in the DFT code, 2 runs (20 atoms): 55 to 64 s each on 16 vCPUs (AMD EPYC).", "r²SCAN bands and permittivity of a strained layer in the DFT code, 2 runs (20 atoms): 321 to 416 s each on 16 vCPUs (AMD EPYC).", "r²SCAN, HSE06, dielectric-dependent hybrid and spin–orbit levels of a strained layer in the DFT code, 2 runs (20 atoms): 89 to 196 s each on 16 vCPUs (AMD EPYC, Intel Xeon).", "r²SCAN relaxation of the superlattice (140 atoms): 357 s on 16 vCPUs (Intel Xeon)."]}